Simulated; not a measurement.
{"title": "an adsorbed NbF₂ taking F from the terrace, and leaving as NbF₃, on Nb(110) with 1 F on the cell's terrace", "sort": "a metal adatom's uptake of a ligand, and its desorption", "process": "chemical etching, by neutral molecules or atoms in a vacuum, with no ions, light or solvent", "equation": "*NbF₂ + *F → NbF₃(g)", "notation": "A star marks an atom or group that is bound to the metal, and (g) one molecule in the gas. The adatom is written with every ligand that touches it, whether or not that also touches the terrace.", "surface": "Nb(110), with one Nb adatom as *NbF₂, and 1 further F on the terrace in each cell (0.8 per nm²). A learned potential relaxed 240 arrangements, and DFT 3 of the lowest that have just those ligands on the adatom, a further F near it and a whole terrace. The lowest that kept those ligands and the terrace in DFT began the search for paths. But the energies count from a form that r²SCAN+rVV10 puts about 0.11 eV lower. It came from a later check, which compared the minima that DFT had already met with any new ones that a learned potential proposed and DFT relaxed, with the further F at any distance. Another may be lower still.", "series": [{"series": "A metal's adatom takes a ligand from the terrace and desorbs (the element that it takes: F; the atoms of that element that it already has: 2; its other ligands, which are O atoms: 0; the atoms of that element on the cell's terrace: 1)", "what_changes": "the metal and its face", "here": "Nb on Nb(110)"}, {"series": "A metal's adatom takes a ligand from the terrace and desorbs (the metal and its face: Nb on Nb(110); the atoms of that element that it already has: 2; its other ligands, which are O atoms: 0; the atoms of that element on the cell's terrace: 1)", "what_changes": "the element that it takes", "here": "F"}, {"series": "A metal's adatom takes a ligand from the terrace and desorbs (the metal and its face: Nb on Nb(110); the element that it takes: F; its other ligands, which are O atoms: 0; the atoms of that element on the cell's terrace: 1)", "what_changes": "the atoms of that element that it already has", "here": 2}, {"series": "A metal's adatom takes a ligand from the terrace and desorbs (the metal and its face: Nb on Nb(110); the element that it takes: F; the atoms of that element that it already has: 2; the atoms of that element on the cell's terrace: 1)", "what_changes": "its other ligands, which are O atoms", "here": 0}, {"series": "A metal's adatom takes a ligand from the terrace and desorbs (the metal and its face: Nb on Nb(110); the element that it takes: F; the atoms of that element that it already has: 2; its other ligands, which are O atoms: 0)", "what_changes": "the atoms of that element on the cell's terrace", "here": 1}], "method": {"slab": "The slab was cut from the bulk crystal, with 4 atomic layers. The lowest 2 are held at the bulk's places. For this record DFT relaxed all but the 32 held atoms of the slab's 68 (Nb₆₅F₃), in a periodic cell of 11.41 by 11.41 Å at 109° (1.23 nm²) that is 22.5 Å high.", "dft": "Plane-wave PAW DFT, with a cutoff of 570 eV (around which the plane waves fade out), a 3×3 mesh of k-points centred on Γ, Gaussian smearing of 0.2 eV and a dipole correction. Each gas is one molecule in a box, at the same cutoff. Structures were converged on r²SCAN+rVV10's own forces, to 0.03 eV/Å unless a doubt says otherwise, by our optimiser, in which a learned potential only chooses the next point. Each energy is then a single point with a search for lower electronic states, magnetic ones included. The values in rev-vdW-DF2 and RPBE are such single points on r²SCAN+rVV10's structures, and not those methods' own minima or saddles. RPBE has no dispersion term, so can put a state that dispersion binds, as it does a large adsorbed molecule, far too high.", "search": "Paths were searched with the potential PET-MAD (PET-MAD-S 1.6, learned from r²SCAN without spin), with D3(BJ) added. From 2 choices of reacting atoms it relaxed 97 poses with the bonds half made, tried to climb from 5 of them to saddles, and drove the bonds from 10 other starts, and found 12 paths, repeats included. The choices were of these sorts: with F pulled along the terrace; with F pulled off the terrace. 5 of the lowest paths were then tried in DFT. The record gives the lowest, preferring those without side reactions. Each saddle has a negative curvature in DFT, and was followed down on both sides. A lower path, or another reaction altogether, may exist. Beside those counts, a second search from 23 new starts, with another learned potential, offered DFT two further paths. A further search with the first potential set a terrace's F down all around the group, and pulled it in from 4 places where it came to rest. That gave no path, or none that looked clearly better, for DFT to follow. The path leaves out a move of over 1 Å on the terrace. So a learned potential tried 255 hops, turns and uptakes, in search of a whole route, with any minima that the terrace's symmetry or an exchange of like atoms relates taken as one. DFT sized 2 routes, by a few steps of relaxation at new minima, and across the proposed modes of new saddles.", "zero_point_terms": "They are harmonic, from the vibrations of 9 atoms at and around the reacting bonds, with all the others held.", "warnings": "The optimiser's points go through the program's interface for dynamics, which can warn of a trajectory's energy whenever the search jumps to an unrelated structure. A real change of electronic state at a given structure shows against its single point, and is then listed as a doubt."}, "known_errors": ["This sort of step hasn't been checked against measurements. In a related check of 14 measured bonds of H, O, Cl and I atoms to metals, r²SCAN+rVV10 overbound by a mean 12% (28% in the four with a halogen), where RPBE erred by 5%.", "In 25 such steps whose site and path were searched again, from other seeds and harder, the barrier moved by a mean 0.09 eV (16%). It fell by 0.1 to 0.2 eV in four, and rose by 0.1 to 0.5 eV in six. ", "Energies are electronic ones, extrapolated to no smearing, with no zero-point, thermal or entropy terms and no spin–orbit coupling. They hold for this slab and coverage, and the slab's size wasn't varied for this case.", "The adatom stands for one that a step edge, an ion or earlier etching has supplied, and the cost of making it isn't included. Real metals often etch through a thicker reacted layer, or as dimers and trimers, which weren't calculated."], "doubts": ["The leaving molecule has an open shell, for which semilocal DFT without spin–orbit coupling is less sure. That bears only on the energies to the gas."], "reacting_bonds": {"mechanism_searched": "The adatom binds one more F, which may also stay bound to the terrace. The path ends at the adsorbed NbF₃, if that has a minimum, and the desorption is then given only as an energy.", "bonds_to_form": ["Nb65–F68"], "bonds_free_to_break_or_stay": ["Nb57–F68", "Nb58–F68"]}, "outcome": "Two saddles were found on the path. The step's largest rise is from the surface before the step to the products apart. The barrier counts from before a move of 2.2 Å to the path's start, whose own saddle wasn't located. At the path's end the new ligand is on 1 terrace atom.", "values": [{"quantity": "barrier", "definition": "The energy of saddle 2 less that of the surface before the step. It's the path's largest rise from a minimum to a later saddle. The path itself starts 0.11 eV above the latter, and no saddle between those two was converged.", "eV": {"r²SCAN+rVV10": 0.86, "rev-vdW-DF2": 0.72, "RPBE": 0.7}, "agreement": "The slab's 2 methods with dispersion span 0.14 eV, or 16% of r²SCAN+rVV10's value.", "zero_point_term_to_add_eV": {"r²SCAN+rVV10": -0.02}}, {"quantity": "reverse barrier", "definition": "The energy of saddle 2 less that of the path's end. It's the largest such rise on the way back from the path's end, from a minimum that has the new bond, and before any clearly lower one that lacks it.", "eV": {"r²SCAN+rVV10": 0.12, "rev-vdW-DF2": 0.13, "RPBE": 0.18}, "agreement": "The slab's 2 methods with dispersion span 0.01 eV, or 8% of r²SCAN+rVV10's value.", "zero_point_term_to_add_eV": {"r²SCAN+rVV10": -0.01}}, {"quantity": "largest rise", "definition": "Each method's own largest rise from one state to a later one, between the reactants and the products, among the states that it calculated. In r²SCAN+rVV10 it's from the surface before the step to the products apart.", "eV": {"r²SCAN+rVV10": 4.68, "rev-vdW-DF2": 4.29, "RPBE": 3.02}, "agreement": "The slab's 2 methods with dispersion span 0.39 eV, or 8% of r²SCAN+rVV10's value.", "zero_point_term_to_add_eV": {"r²SCAN+rVV10": -0.07}}, {"quantity": "reaction energy", "definition": "The energy of the products apart less that of the surface before the step. It's negative where the step releases energy. The surface after was relaxed from this path's end, and may not be in its lowest form.", "eV": {"r²SCAN+rVV10": 4.68, "rev-vdW-DF2": 4.29, "RPBE": 3.02}, "agreement": "The slab's 2 methods with dispersion agree on the sign, and span 0.39 eV, or 8% of r²SCAN+rVV10's value. RPBE, without dispersion, has the same sign as r²SCAN+rVV10.", "zero_point_term_to_add_eV": {"r²SCAN+rVV10": -0.07}}, {"quantity": "reaction energy before anything leaves", "definition": "The energy of the path's end less that of the surface before the step. The path's end may not be the adsorbed product's lowest form.", "eV": {"r²SCAN+rVV10": 0.74, "rev-vdW-DF2": 0.59, "RPBE": 0.51}, "agreement": "The slab's 2 methods with dispersion agree on the sign, and span 0.15 eV, or 20% of r²SCAN+rVV10's value. RPBE, without dispersion, has the same sign as r²SCAN+rVV10.", "zero_point_term_to_add_eV": {"r²SCAN+rVV10": -0.01}}, {"quantity": "desorption energy of what leaves", "definition": "The energy of the products apart less that of the path's end. It includes the surface's relaxation afterwards, and no barrier to it was searched for. The path's end may not be the adsorbed product's lowest form.", "eV": {"r²SCAN+rVV10": 3.94, "rev-vdW-DF2": 3.7, "RPBE": 2.51}, "agreement": "The slab's 2 methods with dispersion agree on the sign, and span 0.24 eV, or 6% of r²SCAN+rVV10's value. RPBE, without dispersion, has the same sign as r²SCAN+rVV10.", "zero_point_term_to_add_eV": {"r²SCAN+rVV10": -0.06}}], "rate_constants": {"about": "log₁₀ of rates in s⁻¹ over one saddle at one site, by harmonic transition-state theory. Each takes its method's energies, and r²SCAN+rVV10's quantum vibrations of the atoms that the zero-point terms cover, with those under 50 cm⁻¹ raised to that. The spread is that of the methods with dispersion. It isn't the whole error, since tunnelling, other paths, anharmonic motion and the other atoms' entropy are left out. None is given where a barrier is too low for the theory, or from a molecule that the method binds by under 3kT. They haven't been checked against measurements, and aren't rates of growth or etching.", "tables": [{"of": "From the surface before the step over saddle 2. The products lie above this saddle, so the whole step can be far slower.", "rates": [{"celsius": 25, "log10_per_second": {"r²SCAN+rVV10": -1.5, "rev-vdW-DF2": 0.9, "RPBE": 1.3}, "spread_in_decades": 2.4}, {"celsius": 250, "log10_per_second": {"r²SCAN+rVV10": 4.8, "rev-vdW-DF2": 6.1, "RPBE": 6.3}, "spread_in_decades": 1.3}, {"celsius": 600, "log10_per_second": {"r²SCAN+rVV10": 8.1, "rev-vdW-DF2": 8.9, "RPBE": 9.0}, "spread_in_decades": 0.8}]}, {"of": "Backwards from the path's end over saddle 2.", "rates": [{"celsius": 25, "log10_per_second": {"r²SCAN+rVV10": 10.6, "rev-vdW-DF2": 10.3, "RPBE": 9.5}, "spread_in_decades": 0.3}, {"celsius": 250, "log10_per_second": {"r²SCAN+rVV10": 11.4, "rev-vdW-DF2": 11.3, "RPBE": 10.8}, "spread_in_decades": 0.1}, {"celsius": 600, "log10_per_second": {"r²SCAN+rVV10": 11.9, "rev-vdW-DF2": 11.8, "RPBE": 11.5}, "spread_in_decades": 0.1}]}]}, "notes": ["Where two minima follow each other on the path, the saddle between them wasn't located. They can differ in conformation or in bonding.", "A separate search found no form of the adsorbed product that lies more than 0.05 eV below the path's end in r²SCAN+rVV10."], "states": {"about": "All of these are r²SCAN+rVV10's, unless a key names another method. An atom's number is its place in the cell, and a bonded neighbour is any atom within about 1.3 times the sum of the covalent radii, which at a saddle can be a mere contact. Energies count from the surface before the step, with any arriving gas far away. An imaginary wavenumber is from DFT's curvature along a direction that the optimiser's model gave, so its size is a lower limit. Atoms' moments are Hirshfeld's. Where a molecule has no bound empty level, its LUMO is a state of its box. A d band's centre is taken from 10 eV below the Fermi level to 5 eV above. The dipole is the whole cell's, and is positive where its positive end is on top.", "in_order": [{"state": "the surface before the step", "is": "a minimum", "energy_eV": 0.0, "lengths_Å": {"Nb65–F68": 4.5, "Nb57–F68": 4.08, "Nb58–F68": 2.2}, "bonded_neighbours_Å": {"Nb57": "10 Nb at 2.72 to 3.32", "Nb58": "F68 2.20, 10 Nb at 2.72 to 3.38", "Nb65": "F66 2.03, F67 2.03, Nb50 2.63, Nb61 2.63, Nb49 2.91, Nb62 2.92", "F68": "Nb63 2.20, Nb58 2.20, Nb62 2.30"}, "bader_charges_e": {"Nb57": -0.1, "Nb58": 0.16, "Nb65": 0.76, "F68": -0.79}, "work_function_eV": 4.36, "d_band_centres_from_the_fermi_level_eV": {"Nb57": 0.72, "Nb58": 0.65, "Nb65": 0.55}, "dipole_e_Å": 0.24}, {"state": "the path's start", "is": "a minimum", "energy_eV": 0.11, "lengths_Å": {"Nb65–F68": 3.84, "Nb57–F68": 2.16, "Nb58–F68": 2.19}, "other_bonds_since_the_reactants": "Nb63–F68 parted"}, {"state": "saddle 1", "is": "a saddle", "energy_eV": 0.57, "lengths_Å": {"Nb65–F68": 3.29, "Nb57–F68": 2.08, "Nb58–F68": 3.0}, "angles_deg": {"Nb57–F68–Nb65": 133, "Nb58–F68–Nb65": 130}, "imaginary_wavenumber_per_cm": 106, "bonded_neighbours_Å": {"Nb57": "F68 2.08, 10 Nb at 2.70 to 3.45", "Nb58": "10 Nb at 2.67 to 3.33", "Nb65": "F66 2.01, F67 2.03, Nb50 2.52, Nb61 2.74, Nb49 2.91, Nb62 3.04", "F68": "Nb57 2.08, Nb62 2.28, Nb61 2.57"}, "bader_charges_e": {"Nb57": 0.2, "Nb58": -0.05, "Nb65": 0.81, "F68": -0.78}, "work_function_eV": 4.38, "dipole_e_Å": 0.22, "other_bonds_since_the_reactants": "Nb61–F68 formed, and Nb63–F68 parted"}, {"state": "intermediate 1", "is": "a minimum", "energy_eV": 0.56, "lengths_Å": {"Nb65–F68": 3.14, "Nb57–F68": 2.09, "Nb58–F68": 3.3}, "other_bonds_since_the_reactants": "Nb61–F68 formed, and Nb63–F68 parted"}, {"state": "intermediate 2", "is": "a minimum", "energy_eV": 0.18, "lengths_Å": {"Nb65–F68": 3.64, "Nb57–F68": 2.23, "Nb58–F68": 4.58}, "bonded_neighbours_Å": {"Nb57": "F68 2.23, 10 Nb at 2.69 to 3.33", "Nb58": "10 Nb at 2.74 to 3.33", "Nb65": "F66 2.04, F67 2.04, Nb50 2.56, Nb61 2.65, Nb49 2.93, Nb62 2.96", "F68": "Nb60 2.19, Nb57 2.23, Nb61 2.25"}, "bader_charges_e": {"Nb57": 0.12, "Nb58": -0.12, "Nb65": 0.77, "F68": -0.8}, "work_function_eV": 4.35, "dipole_e_Å": 0.25, "other_bonds_since_the_reactants": "Nb60–F68 and Nb61–F68 formed, and Nb62–F68 and Nb63–F68 parted"}, {"state": "saddle 2", "is": "a saddle", "energy_eV": 0.86, "lengths_Å": {"Nb65–F68": 2.17, "Nb57–F68": 2.73, "Nb58–F68": 4.44}, "angles_deg": {"Nb57–F68–Nb65": 129, "Nb58–F68–Nb65": 102}, "imaginary_wavenumber_per_cm": 92, "bonded_neighbours_Å": {"Nb57": "10 Nb at 2.70 to 3.44", "Nb58": "10 Nb at 2.75 to 3.35", "Nb65": "F67 2.03, F66 2.06, F68 2.17, Nb61 2.59, Nb50 2.71, Nb49 2.98, Nb62 2.99", "F68": "Nb65 2.17, Nb61 2.18"}, "bader_charges_e": {"Nb57": -0.01, "Nb58": -0.09, "Nb65": 1.06, "F68": -0.78}, "work_function_eV": 4.39, "dipole_e_Å": 0.22, "other_bonds_since_the_reactants": "Nb61–F68 formed, and Nb62–F68 and Nb63–F68 parted"}, {"state": "the path's end", "is": "a minimum", "energy_eV": 0.74, "lengths_Å": {"Nb65–F68": 2.05, "Nb57–F68": 3.63, "Nb58–F68": 5.24}, "bonded_neighbours_Å": {"Nb57": "10 Nb at 2.70 to 3.37", "Nb58": "10 Nb at 2.74 to 3.33", "Nb65": "F67 2.04, F66 2.05, F68 2.05, Nb50 2.63, Nb61 2.69, Nb49 2.99, Nb62 2.99", "F68": "Nb65 2.05, Nb61 2.17"}, "bader_charges_e": {"Nb57": -0.12, "Nb58": -0.1, "Nb65": 1.16, "F68": -0.73}, "work_function_eV": 4.42, "dipole_e_Å": 0.2, "other_bonds_since_the_reactants": "Nb61–F68 formed, and Nb62–F68 and Nb63–F68 parted"}, {"state": "the surface after the step", "is": "a minimum", "bonded_neighbours_Å": {"Nb57": "10 Nb at 2.77 to 3.30", "Nb58": "10 Nb at 2.77 to 3.29"}, "bader_charges_e": {"Nb57": -0.11, "Nb58": -0.11}, "work_function_eV": 4.67, "dipole_e_Å": 0.04}, {"state": "the leaving gas", "is": "a molecule of NbF₃", "lengths_Å": {"Nb65–F68": 1.88}, "bonded_neighbours_Å": {"Nb65": "F66 1.86, F68 1.88, F67 1.88", "F68": "Nb65 1.88"}, "bader_charges_e": {"Nb65": 2.01, "F68": -0.67}, "moments_muB": {"molecule": 2.0, "Nb65": 1.86}, "homo_lumo_gap_eV": {"r²SCAN+rVV10": 1.34}}]}, "structures": {"about": "Positions in Å of the reacting groups and the atoms that hold them, with the vacuum along +z. The minima and saddles are r²SCAN+rVV10's. The slab is periodic in its plane, so two bonded atoms may be printed a cell apart.", "the path's start": "Nb49 3.90 5.30 13.13; Nb50 2.90 8.08 12.78; Nb57 -1.91 5.40 12.97; Nb58 -3.04 8.18 12.94; Nb61 1.00 5.36 12.83; Nb62 -0.04 8.08 13.18; Nb65 2.03 6.77 14.84; F66 0.46 7.94 15.29; F67 3.63 5.58 15.23; F68 -1.76 7.07 14.32", "saddle 1": "Nb49 3.88 5.31 13.13; Nb50 2.92 8.12 12.74; Nb57 -1.97 5.32 12.90; Nb58 -2.99 8.13 12.92; Nb61 1.00 5.45 12.97; Nb62 0.01 8.14 13.17; Nb65 2.25 6.97 14.88; F66 0.63 8.09 15.29; F67 3.78 5.69 15.25; F68 -0.95 6.43 14.33", "saddle 2": "Nb49 3.82 5.36 13.17; Nb50 2.83 8.06 12.81; Nb57 -1.97 5.39 12.93; Nb58 -2.96 8.12 12.91; Nb61 0.95 5.34 12.83; Nb62 -0.05 8.24 13.11; Nb65 1.78 6.68 14.89; F66 0.16 7.92 15.19; F67 3.48 5.65 15.30; F68 0.02 5.41 14.80", "the path's end": "Nb49 3.88 5.39 13.16; Nb50 2.87 8.10 12.75; Nb57 -1.96 5.41 12.85; Nb58 -2.93 8.13 12.92; Nb61 0.97 5.40 12.99; Nb62 -0.02 8.15 13.16; Nb65 2.04 6.92 14.94; F66 0.31 7.96 15.26; F67 3.61 5.65 15.27; F68 0.85 5.26 15.15"}, "run_times": ["search for an adatom's site with the learned potential PET-MAD and D3(BJ), 2 runs (68 atoms): 423 to 863 s each on 16 vCPUs (AMD EPYC).", "r²SCAN+rVV10 relaxation, with the learned potential PET-MAD choosing the steps, 9 runs (64 to 68 atoms): 136 to 234 s each on 16 vCPUs (AMD EPYC, Intel Xeon 6975P-C).", "r²SCAN+rVV10 single point, with a search for lower electronic states, 15 runs (64 to 68 atoms): 643 to 2,189 s each on 16 vCPUs (AMD EPYC, AMD EPYC 9755, Intel Xeon).", "r²SCAN+rVV10 relaxations of a molecule in the DFT code, from several shapes and spins (4 atoms): 1,035 s on 8 vCPUs (AMD EPYC).", "search for the step's paths with the learned potential PET-MAD and D3(BJ) (68 atoms): 1,217 s on 16 vCPUs (AMD EPYC).", "starts for a second search with the learned potential PET-MAD and D3(BJ) (68 atoms): 259 s on 8 vCPUs (AMD EPYC).", "searches for saddles and their ends with a learned potential, and not DFT, 6 runs (68 atoms): 36 to 77 s each on one shared H100.", "single points on a second search's paths with the learned potential PET-MAD and D3(BJ) (68 atoms): 93 s on 4 vCPUs (AMD EPYC).", "r²SCAN+rVV10 search for saddles and their ends in the DFT code, with the learned potential PET-MAD choosing the steps (68 atoms): 3,963 s on 16 vCPUs (AMD EPYC).", "r²SCAN+rVV10 relaxation of a molecule in the DFT code, with the learned potential PET-MAD choosing the steps, 3 runs (4 atoms): 117 to 578 s each on 8 vCPUs (AMD EPYC, Intel Xeon).", "r²SCAN+rVV10 single point of a molecule in the DFT code, with a search for lower electronic states, 3 runs (4 atoms): 83 to 108 s each on 8 vCPUs (AMD EPYC).", "rev-vdW-DF2 single point of a molecule in the DFT code, with a search for lower electronic states (4 atoms): 74 s on 8 vCPUs (AMD EPYC).", "RPBE single point of a molecule in the DFT code, with a search for lower electronic states (4 atoms): 40 s on 8 vCPUs (AMD EPYC).", "rev-vdW-DF2 single point, with a search for lower electronic states, 3 runs (68 atoms): 266 to 602 s each on 16 vCPUs (AMD EPYC, AMD EPYC 9755).", "RPBE single point, with a search for lower electronic states, 3 runs (68 atoms): 292 to 661 s each on 16 vCPUs (AMD EPYC, AMD EPYC 9755, Intel Xeon).", "rev-vdW-DF2 single points on 4 structures in the DFT code, with a search for lower electronic states (68 atoms): 1,610 s on 16 vCPUs (Intel Xeon).", "RPBE single points on 4 structures in the DFT code, with a search for lower electronic states (68 atoms): 1,186 s on 16 vCPUs (AMD EPYC).", "r²SCAN+rVV10 force constants by finite differences in the DFT code, 6 runs (64 to 68 atoms): 1,114 to 3,568 s each on 16 vCPUs (AMD EPYC, AMD EPYC 9755, Intel Xeon).", "r²SCAN+rVV10 force constants by finite differences in the DFT code (4 atoms): 395 s on 8 vCPUs (AMD EPYC).", "search for paths from an adatom's other sides with the learned potential PET-MAD and D3(BJ) (68 atoms): 507 s on 16 vCPUs (Intel Xeon).", "relaxations with a learned potential, and not DFT (68 atoms): 1 s on one shared H100.", "r²SCAN+rVV10 rough relaxation of a proposed saddle across its mode in the DFT code, with the learned potential PET-MAD choosing the steps, 4 runs (68 atoms): 188 to 313 s each on 16 vCPUs (AMD EPYC 9755).", "r²SCAN+rVV10 rough relaxation of a proposed minimum in the DFT code, with the learned potential PET-MAD choosing the steps, 2 runs (68 atoms): 200 to 260 s each on 16 vCPUs (AMD EPYC 9755)."]}